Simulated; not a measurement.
{"formula": "Gd5Ru2", "space_group": "C2/c", "property": "electric field gradients and quadrupole couplings", "method": {"name": "r²SCAN", "program": "dft", "known_error": "In our tests on 74 crystals, none a known magnet or with a U, 83 quadrupole couplings lay typically 10% from the measured ones, but small ones can be far off, and in four salts with nearly degenerate d orbitals Fe's Mössbauer splittings were mostly 1.6 to 3 times too large."}, "notes": ["The gradients are for atoms at rest. Vzz is the tensor's principal value of largest size. A coupling is the size of eQVzz/h, for the isotope's tabulated quadrupole moment Q (Stone, IAEA, INDC(NDS)-0833, 2021). A site's number counts its element's sites in the structure's order.", "Spin–orbit coupling is left out, which can move the gradients at and beside Gd. In our tests it moved some heavy elements' by next to nothing, and Bi's in Bi₂Se₃ by over half.", "The gradient at Gd1, Gd2 and Gd3 is less sure than the known error says: in our tests on three metals, Gd's was 0.4 to 1.6 times the measured one.", "The gradients are those of the magnetic state, whose order, uneven filling of the orbitals or slight distortion can give a site a gradient or an asymmetry that the structure's symmetry forbids. Where it makes a site's atoms differ, the largest is given. An NQR line leaves out the hyperfine field of that order, which would split it.", "The remaining notes are on the crystal's structure and ground state.", "r²SCAN can give a metal moments that are too large, or that the real one lacks, and can choose the wrong order."], "caution": "Some of these results are doubtful; see the notes after them.", "structure": {"cell": {"a": 16.092, "b": 6.441, "c": 7.232, "beta": 96.32}, "sites": [["Gd", "4e", 0, 0.0716, 0.25], ["Gd", "8f", 0.0922, 0.3917, 0.9128], ["Gd", "8f", 0.216, 0.0732, 0.3194], ["Ru", "8f", 0.1121, 0.2159, 0.5785]], "relaxed_in": "r²SCAN", "starting_structure": "a calculated one from the Open Quantum Materials Database"}, "values": {"sites": {"Gd1": {"Vzz_1e21_V_per_m2": -6.43, "asymmetry": 0.09, "Vzz_axis": "at 76° to its shortest bond (to Ru)", "isotope": "155Gd", "quadrupole_coupling_size_MHz": 197, "highest_NQR_line_MHz": 98.9}, "Gd2": {"Vzz_1e21_V_per_m2": 4.14, "asymmetry": 1.0, "isotope": "155Gd", "quadrupole_coupling_size_MHz": 127, "highest_NQR_line_MHz": 73.4}, "Gd3": {"Vzz_1e21_V_per_m2": -11.7, "asymmetry": 0.63, "Vzz_axis": "at 88° to its shortest bond (to Ru)", "isotope": "155Gd", "quadrupole_coupling_size_MHz": 360, "highest_NQR_line_MHz": 191}, "Ru": {"Vzz_1e21_V_per_m2": 5.41, "asymmetry": 0.94, "isotope": "101Ru", "quadrupole_coupling_size_MHz": 60.1, "highest_NQR_line_MHz": 16.1}}}, "ground_state": {"method": "r²SCAN", "program": "dft", "energy_above_hull_meV_per_atom": 0, "magnetic_order": "ferromagnetic", "kind_of_order_is_decided_in_this_method": false}, "notes_on_the_results": {"notes": ["At Ru, a coarser mesh of k-points may change the gradient by up to a quarter, or by 0.04 × 10²¹ V/m² where it is small.", "Where the asymmetry is near 1, Vzz's sign and axis say little.", "The remaining notes are on the crystal's structure and ground state.", "The magnetic order is undecided, since the lowest states are too close to rank with confidence."]}, "run_times": {"this_property": ["r²SCAN single point with electric field gradients, 2 runs (14 atoms, spin-polarised): 95 s (240 k-points) and 3.7 min (540 k-points) on 16 vCPUs (AMD EPYC)."]}}